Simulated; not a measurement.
{"formula": "Ca8Bi5As", "space_group": "I-4", "property": "relaxed structure and formation energy", "method": {"name": "r²SCAN+rVV10", "program": "our DFT code"}, "notes": ["A learned potential took the relaxation's first steps, and DFT finished it. No distortion of lower symmetry was looked for, except any that an order of spins or orbitals brings, so the crystal may be unstable against one.", "The values with spin–orbit coupling rest on a further run, with no atom moved. All the others leave it out. In our tests on six compounds, our DFT code and VASP differed by 0.01 eV per atom on average in the coupling's effect on the formation energy.", "The hull is built from a list of measured and predicted phases of these elements, in the same method. Most of those were relaxed by a learned potential and then loosely by DFT, which in a few left the potential's cell as it was.", "Without spin–orbit coupling, which lowers free atoms of Tl, Pb, Bi and Po, the cohesive energy is too high.", "The states at the Fermi level are averaged over about 0.1 eV.", "A label such as Ca1 counts that element's sites, in the structure's order.", "The formation energy is relative to fcc Ca, rhombohedral Bi and grey As.", "Our list of phases has no other structure of this formula, so none was compared."], "caution": "Some of these results are doubtful; see the notes after them.", "structure": {"cell": {"a": 9.447, "c": 9.543}, "sites": [["Ca", "8g", 0.0703, 0.1922, 0.3024], ["Ca", "8g", 0.0741, 0.3297, 0.9594], ["Bi", "2a", 0, 0, 0], ["Bi", "8g", 0.122, 0.2519, 0.6308], ["As", "2c", 0, 0.5, 0.25]], "relaxed_in": "r²SCAN+rVV10", "before_relaxation": {"source": "a calculated one from the Alexandria database", "space_group": "I-4", "cell": {"a": 9.543, "c": 9.668}, "sites": [["Ca", "8g", 0.0696, 0.1935, 0.3028], ["Ca", "8g", 0.0742, 0.3295, 0.9597], ["Bi", "2a", 0, 0, 0], ["Bi", "8g", 0.1216, 0.2524, 0.6312], ["As", "2c", 0, 0.5, 0.25]]}}, "values": {"formation_energy_eV_per_atom": -1.075, "energy_above_hull_meV_per_atom": 19, "cohesive_energy_eV_per_atom": 3.47, "band_gap_eV": 0.0, "states_at_fermi_level_per_eV_per_atom": 0.62, "unenhanced_sommerfeld_coefficient_mJ_per_K2_per_mol_of_atoms": 1.45, "density_g_per_cm3": 5.62, "volume_Å3_per_atom": 30.42, "magnetic_order": "none", "formation_energy_with_spin_orbit_eV_per_atom": -1.087, "band_gap_with_spin_orbit_eV": 0.0, "states_at_fermi_level_with_spin_orbit_per_eV_per_atom": 0.35, "dimensions_of_bonding": 3, "is_polar": false, "nearest_neighbours_Å": {"Ca–As": 3.02, "Ca–Bi": 3.18}, "neighbours": {"Ca1": "1 As at 3.02 Å, 5 Bi at 3.18 to 3.49 Å and 2 Ca at 3.52 and 3.68 Å", "Ca2": "5 Bi at 3.20 to 3.39 Å, 1 As at 3.28 Å and 3 Ca (1 at 3.51, 1 at 3.52 and 1 at 3.68 Å)", "Bi1": "8 Ca (4 at 3.22 and 4 at 3.47 Å)", "Bi2": "8 Ca at 3.18 to 3.49 Å", "As": "8 Ca (4 at 3.02 and 4 at 3.28 Å)"}, "lowest_mixture_of_other_formulas": [{"formula": "Ca5Bi4", "space_group": "Cmce", "share_of_atoms": 0.643, "formation_energy_eV_per_atom": -1.022, "structure_is_from": "our own calculations"}, {"formula": "Ca3BiAs", "space_group": "Pmmn", "share_of_atoms": 0.357, "formation_energy_eV_per_atom": -1.224, "structure_is_from": "Alexandria"}], "energy_above_that_mixture_meV_per_atom": 19}, "notes_on_the_results": {"notes": ["The relaxed crystal is itself among the listed phases, one from Alexandria.", "No lower state came from starting with parallel or opposed spins.", "Its Fermi level lies about 0.7 eV below a gap of about 1.3 eV, with 2 holes between them for every 14 atoms.", "Spin–orbit coupling's change in the states at the Fermi level is so large that it may come from a sharp peak in the density of states, and is then unreliable."], "on_the_method": {"known_error": "On compounds with a large volume per atom in our tests, it missed measured formation enthalpies by 0.06 eV per atom and volumes by 1.7% on average. Its competing phases and elements may have used any of our builds. Put on one zero, their energies agreed within 0.13 meV per atom in nine of ten, but about one magnetic run in fifty ended in another state."}}, "run_times": {"relaxation_and_ground_state": ["The learned potential PET-MAD, first guess at the structure, which DFT may not use (14 atoms): 9 s on 4 vCPUs (Intel Xeon).", "Our DFT code, r²SCAN+rVV10 single point, 2 runs (14 atoms): 21 s (72 k-points, light settings) and 49 s (3×3×3 k-mesh, spin-polarised) on 4 vCPUs (AMD EPYC).", "Our DFT code, r²SCAN+rVV10 single point, 9 runs: from 10 s to 30 s (both of those: 14 atoms, 72 k-points, spin-polarised, light settings) on 16 vCPUs, summing to 2.8 min.", "Our DFT code, r²SCAN+rVV10 relaxation (14 atoms, 96 k-points, 4 steps): 17 s on 16 vCPUs (AMD EPYC).", "Our DFT code, r²SCAN+rVV10 single point with band energies (14 atoms, 108 k-points, bands at 89 k-points): 28 s on 16 vCPUs (AMD EPYC).", "Our DFT code, r²SCAN+rVV10 single point with density of states (14 atoms, 45 k-points, 360-point k-mesh for the density of states): 15 s on 16 vCPUs (AMD EPYC).", "Our DFT code, r²SCAN+rVV10+SOC single point with density of states (14 atoms, 45 k-points, 360-point k-mesh for the density of states): 58 s on 16 vCPUs (AMD EPYC).", "Together these used 82 vCPU-minutes."]}}